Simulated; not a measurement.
{"formula": "TlLa2NiO6", "space_group": "P2_1/c", "property": "Bader charges", "method": {"name": "r²SCAN+U (U = 2.4 eV on Ni), with Bader's analysis of the density", "program": "our DFT code", "known_error": "In our tests on over 100 crystals, our DFT code's and VASP's mean charges of an element differed by 0.01 e in the median, and by about 0.3 e at most, in perchlorates, where our DFT code's match a calculation with all the electrons."}, "notes": ["A Bader charge is not an oxidation state: in a salt it's usually smaller, and in an alloy it also counts how the atoms share the space.", "Our own script averages the atoms' charges, and gives any maximum of the density on a bond between two like atoms of a non-metal or metalloid to those atoms.", "The values leave out spin–orbit coupling.", "The remaining notes are on the crystal's structure and ground state.", "In our tests on oxides, the gap in r²SCAN with a U missed measured ones by 0.5 eV on average, and was about as often too wide as too narrow.", "r²SCAN+U can choose the wrong magnetic order, or give one to a crystal that really has none."], "values": {"mean_charges_e": {"Tl": 1.54, "La": 2.16, "Ni": 1.45, "O": -1.22}, "mean_basin_volumes_Å3": {"Tl": 14.7, "La": 18.1, "Ni": 7.8, "O": 12.6}}, "structure": {"cell": {"a": 5.675, "b": 5.733, "c": 9.756, "beta": 122.04}, "sites": [["Tl", "2a", 0, 0, 0], ["La", "4e", 0.2752, 0.0493, 0.7569], ["Ni", "2d", 0.5, 0, 0.5], ["O", "4e", 0.1474, 0.0323, 0.254], ["O", "4e", 0.2949, 0.6905, 0.0612], ["O", "4e", 0.3739, 0.2267, 0.0569]], "relaxed_in": "r²SCAN+U (U = 2.4 eV on Ni)", "starting_structure": "a calculated one from the Alexandria database"}, "ground_state": {"method": "r²SCAN+U", "program": "our DFT code", "energy_above_hull_meV_per_atom": 75, "magnetic_order": "ferromagnetic"}, "notes_on_the_results": {"notes": ["The remaining notes are on the crystal's structure and ground state.", "The gap depends on the magnetic order: on the k-points of the final runs in r²SCAN+U, an order with opposed spins at +6.9 meV per Ni has a gap about 0.4 eV wider than the given order's."]}, "run_times": {"this_property": ["Our DFT code, r²SCAN+U single point with Bader charges (20 atoms, 192 k-points, spin-polarised): 1.9 min on 16 vCPUs (Intel Xeon)."]}}